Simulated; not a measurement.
{"series": "Ir(CH3C(O)CC(CH3)O)(CO)2* → Ir(CO)2* + CH3C(O)CC(CH3)O*, on the clean faces of conductors", "what_changes": "the face", "about": "These values are gathered from the members' own records, and the series may have further members that aren't given here. A pair of members is compared in the methods that have both. The methods disagree on it if two put it in opposite orders, each by more than any stated margin, and it's otherwise too close to tell if one is within that margin. Signs are counted likewise. A percentage is null where the mean size is within the margin. Agreement between methods doesn't show that they're right.", "quantities": [{"quantity": "the reaction's energy, in eV", "methods_and_checks": ["Plane-wave PAW DFT. rev-vdW-DF2 made the structures and vibrations, from starts that learned potentials proposed, and r²SCAN+rVV10, optB88-vdW and RPBE are single points on those structures. optB88-vdW is close kin to rev-vdW-DF2, so their agreement shows little, and RPBE has no dispersion, so it binds large fragments too weakly. A star marks what is adsorbed. Each fragment is alone in its cell on a clean face, where a film that grows is crowded and rough. Energies are electronic, with no zero-point energy unless they say so. Against 9 binding energies of H, O and small molecules on Ru, Rh and Ir, derived from measurements, the mean absolute error was 0.33 eV (29% of the mean size) in rev-vdW-DF2, 0.49 (43%) in r²SCAN+rVV10, 0.33 (29%) in optB88-vdW and 0.29 (25%) in RPBE. In rev-vdW-DF2, all of them were too strong. RPBE's error is mostly that of NH₃ and two alkanes, which it binds too weakly or not at all. In rev-vdW-DF2, 7 differences between them of over 0.2 eV (0.61 on average) were 25% off, and 100% had the right sign. So rev-vdW-DF2 missed our pass mark (0.2 eV and 25%, with differences under 50% off and 85% right in sign). Trends between faces are barely tested. No measured case had a halogen, a precursor or a large ligand, or was on Mo or a compound. In all 26 whole reactions that were checked against tabulated enthalpies (of metal halides, carbonyls and RuO₄), all four methods put the way from the gaseous precursor to the film too far uphill, by a mean 1.6 to 1.9 eV a molecule (47% to 57% of the mean size). Their spread doesn't show this error, and how it's shared among the steps is unknown."], "members": [{"member": "Ir(111)", "rev-vdW-DF2": 0.18, "r²SCAN+rVV10": 0.18, "optB88-vdW": 0.09, "RPBE": -0.28}, {"member": "Ir(211)", "rev-vdW-DF2": -0.64, "r²SCAN+rVV10": -0.65, "optB88-vdW": -0.62, "RPBE": -0.91}], "agreement": {"margin": 0.05, "all methods but RPBE": {"on_each_member's_sign": {"agree": 2, "disagree": 0}, "on_each_pair's_order": {"agree": 1, "disagree": 0}}, "all methods": {"on_each_member's_sign": {"agree": 1, "disagree": 1}, "on_each_pair's_order": {"agree": 1, "disagree": 0}}, "r²SCAN+rVV10 against rev-vdW-DF2": {"on_each_member's_sign": {"agree": 2, "disagree": 0}, "on_each_pair's_order": {"agree": 1, "disagree": 0}, "mean_difference": -0.005, "mean_absolute_difference_as_percent_of_the_mean_size": 1.2, "mean_absolute_difference_in_changes_between_members_as_percent_of_their_mean_size": 1.2}, "optB88-vdW against rev-vdW-DF2": {"on_each_member's_sign": {"agree": 2, "disagree": 0}, "on_each_pair's_order": {"agree": 1, "disagree": 0}, "mean_difference": -0.035, "mean_absolute_difference_as_percent_of_the_mean_size": 13.4, "mean_absolute_difference_in_changes_between_members_as_percent_of_their_mean_size": 13.4}, "RPBE against rev-vdW-DF2": {"on_each_member's_sign": {"agree": 1, "disagree": 1}, "on_each_pair's_order": {"agree": 1, "disagree": 0}, "mean_difference": -0.365, "mean_absolute_difference_as_percent_of_the_mean_size": 89.0, "mean_absolute_difference_in_changes_between_members_as_percent_of_their_mean_size": 23.2}}}, {"quantity": "the barrier, as the rise from the reactants to the highest of them, the top and the products, in eV", "methods_and_checks": ["Plane-wave PAW DFT. rev-vdW-DF2 made the structures and vibrations, from starts that learned potentials proposed, and r²SCAN+rVV10, optB88-vdW and RPBE are single points on those structures. optB88-vdW is close kin to rev-vdW-DF2, so their agreement shows little, and RPBE has no dispersion, so it binds large fragments too weakly. A star marks what is adsorbed. Each fragment is alone in its cell on a clean face, where a film that grows is crowded and rough. Energies are electronic, with no zero-point energy unless they say so. Against 15 barriers of small molecules on Ru, Rh, Ir and NiAl, derived from measurements (three are those of functionals that match molecular beams, one of them RPBE), the mean absolute error was 0.41 eV (46% of the mean size) in rev-vdW-DF2, 0.50 (55%) in r²SCAN+rVV10, 0.35 (39%) in optB88-vdW and 0.16 (18%) in RPBE. On average rev-vdW-DF2 put the 7 from the gas 0.56 eV (77%) too low, the 5 splittings on the surface 0.29 eV (31%) too low and the 3 recombinations 0.28 eV (22%) too high. In rev-vdW-DF2, 29 differences between them of over 0.2 eV (0.87 on average) were 58% off, and 86% had the right sign. So rev-vdW-DF2 missed our pass mark (0.2 eV and 25%, with differences under 50% off and 85% right in sign). RPBE met it. Trends between faces are barely tested. No measured case had a halogen, a precursor or a large ligand, or was on Mo or a silicide. In all 26 whole reactions that were checked against tabulated enthalpies (of metal halides, carbonyls and RuO₄), all four methods put the way from the gaseous precursor to the film too far uphill, by a mean 1.6 to 1.9 eV a molecule (47% to 57% of the mean size). Their spread doesn't show this error, and how it's shared among the steps is unknown."], "members": [{"member": "Ir(111)", "rev-vdW-DF2": 0.43, "r²SCAN+rVV10": 0.46, "optB88-vdW": 0.34, "RPBE": 0.17}, {"member": "Ir(211)", "rev-vdW-DF2": 0.37, "r²SCAN+rVV10": 0.38, "optB88-vdW": 0.33, "RPBE": 0.31}], "agreement": {"margin": 0.05, "all methods but RPBE": {"on_each_member's_sign": {"agree": 2, "disagree": 0}, "on_each_pair's_order": {"agree": 0, "disagree": 0, "too_close_to_tell": 1}}, "all methods": {"on_each_member's_sign": {"agree": 2, "disagree": 0}, "on_each_pair's_order": {"agree": 0, "disagree": 1}}, "r²SCAN+rVV10 against rev-vdW-DF2": {"on_each_member's_sign": {"agree": 2, "disagree": 0}, "on_each_pair's_order": {"agree": 1, "disagree": 0}, "mean_difference": 0.02, "mean_absolute_difference_as_percent_of_the_mean_size": 5.0, "mean_absolute_difference_in_changes_between_members_as_percent_of_their_mean_size": 33.3}, "optB88-vdW against rev-vdW-DF2": {"on_each_member's_sign": {"agree": 2, "disagree": 0}, "on_each_pair's_order": {"agree": 0, "disagree": 0, "too_close_to_tell": 1}, "mean_difference": -0.065, "mean_absolute_difference_as_percent_of_the_mean_size": 16.2, "mean_absolute_difference_in_changes_between_members_as_percent_of_their_mean_size": 83.3}, "RPBE against rev-vdW-DF2": {"on_each_member's_sign": {"agree": 2, "disagree": 0}, "on_each_pair's_order": {"agree": 0, "disagree": 1}, "mean_difference": -0.16, "mean_absolute_difference_as_percent_of_the_mean_size": 40.0, "mean_absolute_difference_in_changes_between_members_as_percent_of_their_mean_size": 333.3}}}]}